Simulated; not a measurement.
{"formula": "La2MgRh2", "space_group": "P4/mbm", "property": "optical response and colour of a metal", "method": {"name": "r²SCAN", "program": "dft", "known_error": "In our tests on 21 metals, its reflectance near 633 nm missed the measured one by 4 percentage points in the median, but by 19 to 28 in copper, TiN and AuAl₂, and in an earlier test by 38 in VN."}, "notes": ["The spectrum is that of independent particles, without local fields or spin–orbit coupling. The free electrons' damping isn't calculated, but taken as 0.1 eV. The transitions between bands are smeared by 0.1 eV, and their lifetimes, which would smooth peaks and dips, are left out.", "A reflectance is a flat surface's at normal incidence, and the colour is that of its mirror reflection in daylight. They and ε are means over polarisations. The film is free-standing and has that mean ε, and the sunlight is AM1.5G. The sphere is far smaller than the wavelength, and a value for a range is a mean over photon energy.", "r²SCAN misplaces the f levels of La, so the transitions from or to them are unreliable.", "The lowest plasmon is taken as the first energy at which ε₁ rises through zero with an ε₂ under 2, or under 5 if that zero is sharp. The strongest peak of energy loss can lie far higher. Over 8 eV ε₁ often grazes zero, so the plasmon can be many eV wide, and another zero could have counted. Its energy hasn't been tested against measurement."], "values": {"unscreened_plasma_energy_of_free_electrons_eV": 2.3, "least_unscreened_plasma_energy_over_polarisations_eV": 1.63, "polarisation_of_plasmon_and_onset": "across c", "lowest_plasmon_eV": 10.85, "interband_onset_eV": null, "reflectance_percent": {"450 nm": 56, "550 nm": 57, "633 nm": 56, "650 nm": 57}, "permittivity_at_633_nm": {"ε1": -0.59, "ε2": 23}, "interband_ε2": {"0.5 eV": 67, "0.75 eV": 41, "1 eV": 40, "1.25 eV": 34, "1.5 eV": 34, "2 eV": 22, "3 eV": 13, "5 eV": 7.2}, "plasmonic_quality_−ε1/ε2_at_633_nm": 0.03, "colour_CIELAB": {"L*": 80, "a*": -1, "b*": 0, "C*": 1}, "sunlight_absorbed_by_an_opaque_piece_percent": 41, "daylight_through_a_10_nm_film_percent": 20, "width_of_hyperbolic_range_eV": 0.0, "absorption_of_a_small_sphere_in_water_um2_per_um3": {"400 to 700 nm": 15, "700 to 1350 nm": 4.0}, "mean_interband_ε2_from_800_to_2500_nm": 40}, "structure": {"cell": {"a": 7.787, "c": 3.885}, "sites": [["La", "4g", 0.1608, 0.6608, 0], ["Mg", "2b", 0, 0, 0.5], ["Rh", "4h", 0.3518, 0.8518, 0.5]], "relaxed_in": "r²SCAN", "starting_structure": "a calculated one from the Alexandria database"}, "ground_state": {"method": "r²SCAN", "program": "dft", "energy_above_hull_meV_per_atom": 69, "magnetic_order": "none"}, "notes_on_the_results": {"notes": ["The free electrons' plasma energy is 2.30 eV (2.6 across c and 1.6 along c). The plasmon is given for light polarised across c, where the crystal conducts best. That polarisation's ε₁ first rises through zero at 0.32 eV, but with an ε₂ of 94 that is too damped to count as a plasmon. The lowest zero that is sharp, or has little loss, is the plasmon at 10.85 eV.", "For light polarised across c, the ε₂ of the transitions between bands is already over 1 at 0.3 eV, the lowest energy that is looked at, so no onset is given. A clear window, in which it stays under 1 just above the plasmon, is looked for only where the plasmon lies under 5 eV.", "At 633 nm, by axis, ε is −1.1 + 19i across c and 0.53 + 30i along c. Depending on the polarisation, it reflects 54% across c and 60% along c, a contrast of 6 points.", "The absorption of a small sphere of it in water has no strong, clear peak between 0.5 and 5 eV, but rises to 74 μm² per μm³ by 5 eV. The sphere's plasmon needs ε₁ near −3.5 and a small ε₂.", "From 1.41 eV to 2.26 eV, ε₁ is negative for one polarisation and positive for another, and that is the widest of several such stretches. But to count as hyperbolic it has to be larger in size than ε₂ in both, and no such range is 0.05 eV wide. Within that stretch it comes nearest at 1.61 eV, where ε is −6.1 + 29i across c and 7.7 + 38i along c."]}, "run_times": {"this_property": ["r²SCAN single point with independent-particle optics (10 atoms, 252 k-points, 63-point k-mesh for the optics, 202 bands, k·p interpolation between the k-points): 3.3 min on 4 vCPUs (Intel Xeon)."]}}